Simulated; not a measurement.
{"formula": "PdC10N2H8Br2Cl2", "space_group": "P-1", "property": "spin–orbit splittings at the band edges", "method": {"name": "r²SCAN with spin–orbit coupling", "program": "dft", "known_error": "In our tests on 11 semiconductors with no atom heavier than tellurium, r²SCAN's split-off energies were typically 5% under the measured ones (in Carrier and Wei, arXiv:cond-mat/0403409), while its gaps are usually too narrow, and its spin splittings have had only one test against measurement (Sakano et al., arXiv:1205.3005)."}, "notes": ["The bands, and so the gap, were made self-consistent with spin–orbit coupling, with no atom moved.", "The crystal has an inversion, which with time reversal keeps every level twofold, so no band's spins are split.", "Coordinates of k are in the reciprocal axes of the conventional cell.", "The remaining notes are on the crystal's structure and ground state.", "In a crystal of molecules, the gap in r²SCAN+rVV10 was typically 35 to 45% narrower than by G₀W₀ in our tests."], "values": {"r²SCAN_gap_without_the_coupling_eV": 2.79, "r²SCAN_gap_with_the_coupling_eV": 2.74, "valence_top_at": "zone-boundary point k = (0, 0.5, 0)", "conduction_bottom_at": "zone-boundary point k = (0.5, 0.5, 0)", "valence_spin_splitting_meV": 0, "valence_spin_splitting_coefficient_α_eV_Å": 0, "conduction_spin_splitting_meV": 0, "conduction_spin_splitting_coefficient_α_eV_Å": 0}, "structure": {"cell": {"a": 5.351, "b": 7, "c": 9.444, "alpha": 74.94, "beta": 86.04, "gamma": 84.49}, "sites": [["N", "2i", 0.264, 0.9043, 0.8654], ["H", "2i", 0.0772, 0.6556, 0.872], ["H", "2i", 0.2085, 0.9549, 0.3303], ["H", "2i", 0.3665, 0.5435, 0.6892], ["H", "2i", 0.4784, 0.1414, 0.8481], ["Pd", "1a", 0, 0, 0], ["C", "2i", 0.2356, 0.7388, 0.8232], ["C", "2i", 0.3636, 0.0455, 0.2889], ["C", "2i", 0.3993, 0.6759, 0.7216], ["C", "2i", 0.4004, 0.2115, 0.3365], ["C", "2i", 0.4622, 0.0087, 0.8119], ["Br", "2i", 0.1852, 0.2803, 0.4852], ["Cl", "2i", 0.0497, 0.6956, 0.1693]], "relaxed_in": "r²SCAN+rVV10", "starting_structure": "a measured one from the Crystallography Open Database"}, "ground_state": {"method": "r²SCAN+rVV10", "program": "dft", "energy_above_hull_meV_per_atom": 292, "magnetic_order": "none"}, "notes_on_the_results": {"notes": ["Without the coupling, neither edge is a threefold level that lies clear of the other bands, so no split-off energy is given."]}, "run_times": {"this_property": ["r²SCAN single point (25 atoms, 32 k-points): 17 s on 4 vCPUs (AMD EPYC).", "r²SCAN single point (25 atoms, 140 k-points): 12 s on 16 vCPUs (AMD EPYC).", "r²SCAN single point with band energies, 2 runs (25 atoms, 32 k-points): 12 s (bands at 62 k-points) and 16 s (bands at 132 k-points) on 16 vCPUs (AMD EPYC).", "r²SCAN+SOC single point with band energies (25 atoms, 32 k-points, with a search for the band edges over many further k-points): 19 s on 16 vCPUs (AMD EPYC).", "Together these used 17 vCPU-minutes."]}}